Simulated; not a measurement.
{"formula": "Sr2InAl", "space_group": "Amm2", "property": "plasma frequency and Fermi velocity", "method": {"name": "r²SCAN", "program": "The DFT code and BoltzTraP2 26.3.1", "known_error": "In our tests on 28 metals, its plasma frequencies missed the measured ones by 13% in the median and were mostly too high, most of all in the magnets Fe and FeSn, at 1.7 and 2.6 times the measured."}, "notes": ["BoltzTraP2 interpolated the bands from 268 irreducible k-points. The sums over the Fermi surface are at 300 K, without spin–orbit coupling. The plasma frequency is Drude's, unscreened. All electrons are taken to have one mean free path λ, which isn't calculated. Correlations that make electrons heavier are left out."], "values": {"plasma_frequency_eV": 3.41, "rms_fermi_velocity_1e5_m_per_s": 5.33, "resistivity_times_mean_free_path_1e-16_ohm_m2": 24.0, "lowest_plasma_frequency_eV": 1.65, "highest_plasma_frequency_eV": 5.12, "resistivity_times_mean_free_path_along_best_axis_1e-16_ohm_m2": 11.6, "resistivity_times_mean_free_path_along_worst_axis_1e-16_ohm_m2": 68.1}, "structure": {"cell": {"a": 4.781, "b": 4.518, "c": 12.694}, "sites": [["Sr", "2a", 0, 0, 0], ["Sr", "2b", 0.5, 0, 0.293], ["In", "2a", 0, 0, 0.7107], ["Al", "2b", 0.5, 0, 0.5818]], "relaxed_in": "r²SCAN", "starting_structure": "a calculated one from the Alexandria database"}, "ground_state": {"method": "r²SCAN", "program": "dft", "energy_above_hull_meV_per_atom": 48, "magnetic_order": "none"}, "notes_on_the_results": {"notes": ["The plasma frequency is 5.12 eV along b, 2.45 along a and 1.65 along c, with a root mean square of 3.41. On their own k-mesh, these sums have 0.54 states per eV and atom at the Fermi level.", "The resistivity times λ is 11.6 × 10⁻¹⁶ Ω m² along b, 41.6 along a and 68.1 along c, with a harmonic mean of 24.0."]}, "run_times": {"this_property": ["r²SCAN single point with band energies, 3 runs (4 atoms, 324 k-points): from 17 s (bands at 112 k-points) to 21 s (bands at 268 k-points) on 4 vCPUs, summing to 56 s.", "BoltzTraP2, band interpolation and Boltzmann transport, 2 runs (4 atoms): 3 s (4 bands, 112 irreducible k-points) and 4 s (5 bands, 268 irreducible k-points) on 4 vCPUs (AMD EPYC).", "Together these used 4.2 vCPU-minutes."]}}